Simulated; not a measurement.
{"material": "amorphous SiO₂/largely crystalline HfO₂ with an oxide layer of 50% Sc and 50% Te", "family": "dipole layers between amorphous silica and largely crystalline hafnia", "design": {"dopant": "Sc", "codopant": "Te", "share": 50}, "added_cations_1e14_per_cm2": {"Sc": 3.63, "Te": 3.63}, "method": "Learned potentials made this structure. NEP89 quenched the two films, and PET-MAD relaxed them, and then, with every mass set to 25 u, melted the middle of the stack at 5000 K, held it at 3200 K for 4.5 ps, cooled it to 1400 K in 9 ps and then to 100 K, and relaxed it. r²SCAN at 500 eV (PAW, Γ point, dipole correction) then relaxed it for up to 12 steps, towards 0.12 eV/Å. Atoms tagged 0 stayed where the potentials put them, and those tagged 2 moved as one body. The undoped stacks' and crystalline oxides' values were calculated beforehand in the DFT code, with the same PAW files. A threshold shift is the vacuum step of a blank, which is the same stack with a layer of HfO₂, less this stack's.", "check_against_measurements": "This method missed its check: for six elements, differences between mean shifts were 0.32 V off, where 0.25 was allowed and predicting no change gives 0.44. That supports a large change's direction, and not its size. The other quantities are unchecked. Measured with Sc alone, in other stacks: −0.05 V for a whole film of its oxide, with fixed charge taken out (Adachi et al., ECS Transactions 11(4), 157, 2007). No measured shift was compared for Te.", "limits": "There is no silicon channel, gate metal or fixed charge, and the layer was put at the interface by hand. The potentials have no explicit long-range electrostatics. PET-MAD's energies favour large dipoles more than r²SCAN's do, so it probably exaggerates differences between layers. The slab's free faces can set its gap. The melt's height is fixed by an assumed volume for each oxide, which the added thickness mostly repeats.", "note": "This is one small glass. Its step scatters from glass to glass by 0.6 to 1.2 V, depending on the layer, so only the mean of many is a prediction. A state's shares are as the DFT code divides it among the atoms, and another division would give other shares.", "zero_of_the_shifts": "The blank only adds HfO₂ to HfO₂, which should shift nothing, yet its vacuum step lies 0.26 ± 0.05 V from that of the stack with no layer, for an unknown cause. So the zero of these shifts is unsure by about that much, and those from the blank were mostly more negative than the measured ones.", "threshold_shift_of_all_cells_V": {"mean": -0.511, "standard_error": 0.065, "cells": 126, "mean_from_the_stack_with_no_layer": -0.248}, "r2SCAN": {"vacuum_step_hafnia_less_silica_eV": -1.407, "slab_gap_eV": 3.995, "highest_filled_state_shares": {"O": 0.93, "Si": 0.01, "Hf": 0.03, "Sc": 0.01, "Te": 0.03}, "lowest_empty_state_shares": {"O": 0.45, "Si": 0.02, "Hf": 0.0, "Sc": 0.02, "Te": 0.51}, "threshold_shift_V": -0.117, "largest_force_left_eV_per_angstrom": 0.116, "dopants": {"Sc": {"effective_coordination_number": 5.67, "oxygen_bond_angstrom": 2.134, "share_of_its_oxygens_on_Si": 0.18, "share_of_its_oxygens_on_Hf": 0.71}, "Te": {"effective_coordination_number": 3.42, "oxygen_bond_angstrom": 1.935, "share_of_its_oxygens_on_Si": 0.42, "share_of_its_oxygens_on_Hf": 0.33}}, "Si_O_Si_bridges": 43, "oxygens_on_one_Si": 10, "O_O_bonds": 0}, "structure_from_the_learned_potentials": {"cell_angstrom": [10.5, 10.5, 29.0], "elements": "O Si Si O O O Si O O O O Si O Si Si O Si Si O O O Si Si O O O O O O O O O Si O O O Si Si O O O Si O O O O Si O Si O Si O O O O Si O O Si Si O O Si Si O O Si O Si O O O Hf O O Hf O O Hf O O O Hf Hf Hf O O Hf O O Hf O O Hf O O O Hf O O O O O O Hf Hf O O O O O O O O O O O Hf Hf O O O O O O Hf Hf O O Hf O O Hf Hf Hf O O O O Hf O Hf Hf Hf Sc Sc O O Sc Te Sc O O O O O O Te O O O Te O Te O O", "tags": "1101111001111010111110111011011110010100000000110000011001111100100100001221221122211221221112221111111221112112122212211121221222112222211112211111111111111111111111", "positions_angstrom": [[1.394, 2.504, 9.407], [2.093, 8.283, 9.141], [0.545, 3.571, 8.627], [9.97, 1.893, 13.777], [10.369, 4.544, 9.79], [8.164, 2.873, 12.084], [4.378, 3.238, 12.482], [4.433, 6.752, 5.04], [5.133, 9.379, 5.536], [5.67, 3.532, 15.158], [4.851, 5.493, 9.279], [9.531, 5.717, 10.605], [8.64, 4.028, 14.501], [8.955, 9.348, 6.676], [3.886, 0.422, 13.553], [5.259, 4.156, 5.096], [0.371, 9.921, 11.226], [5.528, 9.732, 15.885], [1.058, 8.861, 10.231], [3.799, 4.51, 13.275], [8.179, 5.313, 11.471], [8.358, 6.497, 7.93], [3.932, 10.143, 10.593], [5.742, 3.756, 11.79], [10.43, 6.676, 11.577], [4.256, 7.725, 7.477], [8.968, 6.661, 9.405], [0.264, 9.204, 12.689], [6.817, 6.023, 7.854], [4.736, 1.792, 13.179], [9.092, 8.615, 18.018], [4.785, 9.88, 14.42], [6.306, 0.094, 9.07], [9.848, 2.943, 7.652], [9.446, 10.3, 7.89], [3.577, 10.098, 12.165], [4.066, 5.213, 5.474], [2.169, 1.801, 10.607], [5.896, 3.523, 7.506], [5.955, 1.586, 5.58], [10.474, 4.151, 5.363], [6.244, 3.152, 5.96], [1.408, 8.662, 7.713], [2.59, 8.597, 5.472], [10.284, 9.016, 5.751], [8.441, 7.936, 7.25], [7.266, 3.964, 11.268], [9.426, 10.29, 10.616], [6.064, 0.06, 6.194], [7.864, 3.404, 5.774], [1.165, 8.214, 6.18], [2.559, 4.74, 5.026], [1.379, 4.453, 7.529], [7.545, 1.181, 9.212], [3.209, 0.871, 9.841], [1.242, 4.994, 5.978], [0.971, 6.608, 6.009], [2.48, 6.687, 9.059], [9.312, 3.255, 13.225], [8.598, 10.403, 9.254], [5.482, 10.495, 10.435], [7.071, 3.994, 9.658], [9.262, 3.897, 6.438], [3.867, 6.323, 8.267], [3.514, 8.853, 9.737], [5.434, 0.229, 7.694], [4.122, 8.143, 5.879], [7.349, 9.323, 9.14], [6.134, 4.733, 8.567], [9.126, 5.378, 7.08], [7.634, 10.082, 6.037], [3.843, 5.244, 7.073], [3.629, 2.453, 18.607], [5.506, 7.642, 22.157], [5.504, 10.366, 21.964], [0.253, 2.005, 18.199], [9.005, 7.642, 22.156], [7.257, 5.156, 23.918], [5.314, 4.998, 16.514], [5.488, 6.623, 18.256], [9.008, 10.365, 21.964], [0.254, 2.715, 23.968], [9.005, 3.863, 23.545], [8.824, 5.022, 19.913], [7.314, 2.349, 18.741], [3.754, 5.156, 23.919], [9.003, 2.391, 22.156], [3.674, 7.587, 18.04], [3.754, 7.964, 23.971], [7.255, 2.714, 23.974], [8.981, 9.946, 19.626], [9.248, 3.489, 18.664], [0.099, 8.51, 15.211], [9.006, 9.112, 23.547], [0.256, 7.964, 23.97], [0.256, 10.407, 23.921], [1.636, 4.068, 14.502], [2.157, 5.045, 19.918], [4.423, 9.191, 16.956], [3.67, 1.01, 20.378], [0.147, 5.917, 16.551], [7.24, 6.302, 20.356], [6.775, 8.715, 16.058], [0.254, 5.157, 23.919], [2.006, 3.862, 23.545], [7.353, 7.604, 17.634], [2.088, 6.236, 18.304], [3.9, 3.844, 20.014], [7.255, 10.405, 23.921], [1.708, 8.646, 17.57], [2.53, 0.891, 14.28], [9.007, 5.116, 21.961], [3.806, 6.35, 20.282], [2.006, 10.365, 21.964], [5.506, 5.116, 21.963], [5.506, 2.391, 22.158], [7.194, 3.737, 20.201], [5.506, 3.863, 23.546], [7.255, 6.527, 22.445], [1.549, 3.367, 19.078], [0.22, 5.968, 20.201], [0.269, 0.991, 20.21], [2.006, 2.391, 22.156], [3.428, 3.679, 17.028], [3.755, 2.715, 23.972], [3.755, 1.276, 22.447], [5.561, 5.152, 19.858], [7.256, 7.964, 23.973], [2.004, 5.116, 21.962], [2.005, 9.112, 23.546], [6.9, 9.057, 19.195], [0.328, 8.92, 19.829], [0.254, 6.526, 22.444], [5.506, 9.113, 23.547], [0.254, 1.276, 22.446], [2.005, 7.643, 22.154], [3.755, 10.406, 23.922], [0.559, 0.529, 16.314], [10.459, 4.158, 12.486], [1.943, 10.172, 19.842], [7.789, 2.785, 16.707], [7.254, 1.277, 22.447], [3.755, 6.527, 22.445], [5.422, 10.301, 19.846], [9.067, 4.675, 16.513], [1.938, 4.998, 16.405], [8.935, 0.941, 18.328], [0.388, 3.188, 16.557], [0.996, 2.081, 14.936], [10.223, 7.524, 13.45], [0.116, 7.253, 18.27], [3.012, 2.845, 11.543], [3.729, 9.045, 19.549], [2.153, 0.998, 18.289], [5.43, 1.372, 18.565], [8.777, 6.118, 18.24], [1.399, 6.639, 13.807], [1.596, 9.507, 15.85], [3.718, 6.265, 16.312], [5.811, 3.956, 18.168], [1.15, 0.836, 11.423], [1.805, 4.916, 12.813], [7.274, 0.911, 20.313], [6.988, 2.211, 15.099], [7.145, 5.857, 16.343], [6.066, 0.789, 16.098]]}, "structure_after_r2SCAN": {"cell_angstrom": [10.5, 10.5, 29.0], "elements": "O Si Si O O O Si O O O O Si O Si Si O Si Si O O O Si Si O O O O O O O O O Si O O O Si Si O O O Si O O O O Si O Si O Si O O O O Si O O Si Si O O Si Si O O Si O Si O O O Hf O O Hf O O Hf O O O Hf Hf Hf O O Hf O O Hf O O Hf O O O Hf O O O O O O Hf Hf O O O O O O O O O O O Hf Hf O O O O O O Hf Hf O O Hf O O Hf Hf Hf O O O O Hf O Hf Hf Hf Sc Sc O O Sc Te Sc O O O O O O Te O O O Te O Te O O", "tags": "1101111001111010111110111011011110010100000000110000011001111100100100001221221122211221221112221111111221112112122212211121221222112222211112211111111111111111111111", "positions_angstrom": [[1.405, 2.505, 9.401], [2.092, 8.25, 9.132], [0.545, 3.571, 8.627], [9.965, 1.757, 13.666], [10.34, 4.501, 9.794], [8.151, 2.781, 12.002], [4.352, 3.108, 12.515], [4.433, 6.752, 5.04], [5.133, 9.379, 5.536], [5.546, 3.172, 15.162], [4.854, 5.5, 9.277], [9.491, 5.659, 10.588], [8.488, 3.769, 14.479], [8.955, 9.348, 6.676], [3.825, 0.27, 13.525], [5.259, 4.156, 5.096], [0.355, 9.862, 11.228], [5.364, 9.442, 15.848], [1.067, 8.822, 10.231], [3.726, 4.318, 13.369], [8.149, 5.259, 11.477], [8.358, 6.497, 7.93], [3.908, 10.083, 10.557], [5.722, 3.684, 11.856], [10.434, 6.612, 11.513], [4.256, 7.725, 7.477], [8.932, 6.633, 9.415], [0.223, 9.095, 12.671], [6.817, 6.023, 7.854], [4.705, 1.624, 13.15], [8.823, 8.247, 18.017], [4.702, 9.678, 14.359], [6.293, 0.102, 9.076], [9.848, 2.943, 7.652], [9.446, 10.3, 7.89], [3.513, 9.994, 12.115], [4.066, 5.213, 5.474], [2.153, 1.733, 10.576], [5.896, 3.523, 7.506], [5.955, 1.586, 5.58], [10.474, 4.151, 5.363], [6.244, 3.152, 5.96], [1.408, 8.662, 7.713], [2.59, 8.597, 5.472], [10.284, 9.016, 5.751], [8.441, 7.936, 7.25], [7.227, 3.906, 11.278], [9.409, 10.226, 10.61], [6.064, 0.06, 6.194], [7.864, 3.404, 5.774], [1.165, 8.214, 6.18], [2.559, 4.74, 5.026], [1.379, 4.453, 7.529], [7.544, 1.175, 9.216], [3.13, 0.761, 9.778], [1.242, 4.994, 5.978], [0.971, 6.608, 6.009], [2.458, 6.654, 9.026], [9.25, 3.115, 13.194], [8.586, 10.389, 9.252], [5.443, 10.518, 10.427], [7.022, 3.97, 9.674], [9.262, 3.897, 6.438], [3.867, 6.323, 8.267], [3.534, 8.775, 9.717], [5.434, 0.229, 7.694], [4.122, 8.143, 5.879], [7.324, 9.32, 9.139], [6.134, 4.733, 8.567], [9.126, 5.378, 7.08], [7.634, 10.082, 6.037], [3.843, 5.244, 7.073], [3.355, 2.089, 18.571], [5.24, 7.238, 22.13], [5.239, 9.961, 21.937], [-0.003, 1.669, 18.146], [8.74, 7.237, 22.129], [6.992, 4.752, 23.891], [5.072, 4.651, 16.461], [5.211, 6.277, 18.211], [8.742, 9.961, 21.937], [-0.011, 2.311, 23.941], [8.74, 3.459, 23.518], [8.57, 4.658, 19.885], [7.068, 1.996, 18.708], [3.489, 4.752, 23.892], [8.738, 1.987, 22.129], [3.423, 7.273, 17.923], [3.489, 7.56, 23.944], [6.989, 2.31, 23.947], [8.731, 9.602, 19.595], [9.033, 3.098, 18.711], [-0.141, 8.305, 15.134], [8.741, 8.708, 23.52], [-0.01, 7.56, 23.943], [-0.009, 10.002, 23.894], [1.512, 3.877, 14.512], [1.913, 4.696, 19.898], [4.199, 8.892, 16.857], [3.404, 0.642, 20.348], [-0.088, 5.633, 16.519], [6.978, 5.933, 20.32], [6.565, 8.379, 16.038], [-0.011, 4.752, 23.892], [1.74, 3.458, 23.518], [7.092, 7.244, 17.614], [1.852, 5.913, 18.29], [3.657, 3.482, 19.956], [6.99, 10.001, 23.894], [1.459, 8.303, 17.434], [2.493, 0.742, 14.283], [8.742, 4.712, 21.934], [3.557, 5.963, 20.286], [1.741, 9.96, 21.937], [5.24, 4.712, 21.936], [5.24, 1.987, 22.131], [6.932, 3.363, 20.17], [5.24, 3.458, 23.518], [6.989, 6.123, 22.418], [1.326, 3.024, 19.024], [-0.036, 5.596, 20.173], [0.006, 0.625, 20.174], [1.74, 1.986, 22.129], [3.218, 3.316, 16.982], [3.49, 2.311, 23.944], [3.49, 0.872, 22.42], [5.304, 4.788, 19.817], [6.99, 7.56, 23.946], [1.739, 4.712, 21.935], [1.74, 8.708, 23.519], [6.61, 8.694, 19.153], [0.094, 8.566, 19.764], [-0.011, 6.122, 22.417], [5.241, 8.708, 23.52], [-0.012, 0.872, 22.419], [1.739, 7.238, 22.127], [3.49, 10.002, 23.895], [0.371, 0.266, 16.223], [10.36, 4.14, 12.55], [1.692, 9.822, 19.818], [7.664, 2.463, 16.686], [6.989, 0.872, 22.42], [3.489, 6.123, 22.418], [5.161, 9.944, 19.813], [8.834, 4.394, 16.453], [1.701, 4.679, 16.459], [8.695, 0.569, 18.277], [0.19, 2.911, 16.544], [0.916, 1.868, 14.923], [10.102, 7.397, 13.347], [-0.142, 6.903, 18.236], [3.042, 2.735, 11.507], [3.467, 8.698, 19.463], [1.889, 0.633, 18.253], [5.172, 1.027, 18.542], [8.521, 5.743, 18.201], [1.252, 6.497, 13.803], [1.382, 9.238, 15.772], [3.46, 5.926, 16.263], [5.617, 3.625, 18.11], [1.121, 0.788, 11.405], [1.728, 4.779, 12.871], [7.026, 0.537, 20.272], [6.87, 1.875, 15.096], [6.888, 5.526, 16.302], [5.968, 0.475, 16.12]]}, "run_times": ["melt and quench of 2 cells with the learned potential PET-MAD, 64 runs (166 atoms): 2,055 to 4,814 s each on 4 vCPUs (AMD EPYC, Intel Xeon).", "r²SCAN relaxation, 128 runs (166 atoms): 116 to 928 s each on 16 vCPUs (AMD EPYC, Intel Xeon).", "HSE06 single point, 4 runs (166 atoms): 445 to 542 s each on 16 vCPUs (AMD EPYC)."]}